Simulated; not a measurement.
{"fragment": "Rh(C2H4)2(acac)", "formula": "RhC9H15O2", "covered_by": "B*, 20 in the cell, or 11.2 a nm²", "abbreviations": {"acac": "acetylacetonate, C5H7O2"}, "face": "Rh(211)", "about": "Part of a network of reactions for the thermal atomic layer deposition of Rh on itself. The slab was cut from the crystal at rev-vdW-DF2's lattice (a = 3.811 Å), and is 8.4 Å thick, with its lowest 50% of atoms held. It has (111) terraces three atoms wide, between (100) steps. In rev-vdW-DF2's tests of this slab with Cl, CO and an adatom, a finer k-mesh than the energies' moved an energy of adsorption by up to 0.02 eV (1.3%), a wider cell (where the site was the same) by 0.006 eV (0.4%), and more held layers by 0.03 eV (1.7%), where the percentages are of those energies' mean size. The clean slab has no moment in rev-vdW-DF2, but r²SCAN+rVV10 has a magnetic state that is 2 meV an atom lower, which isn't used.", "method": "Plane-wave PAW DFT in our DFT code. rev-vdW-DF2 made the structures and vibrations, from starts that learned potentials proposed, and r²SCAN+rVV10, optB88-vdW and RPBE are single points on those structures. optB88-vdW is close kin to rev-vdW-DF2, so their agreement shows little. RPBE has no dispersion, so it binds large fragments too weakly, to the slab and to each other. A star marks what is adsorbed. Energies are electronic, with no zero-point energy unless they say so. PET-MAD ran with D3 dispersion. The slab is Rh120, with its lowest 60 atoms held, in a cell of 1.78 nm² by 27.5 Å, with a dipole correction. Its k-mesh is 2×2 shifted for structures and 2×2 shifted for energies, which are extrapolated from a Gaussian smearing of 0.2 eV. Each energy had a search for lower electronic states. rev-vdW-DF2's also tested for a magnet, and the other methods have spin only where it found one. In a bond or a structure the slab's atoms are marked (s) and the layer's (l), and z is from the slab's highest atom under the layer alone. Atoms count as bonded within 1.22 times the sum of their covalent radii plus 0.1 Å, and hollows of different stacking aren't told apart. Wavenumbers are with the slab held still, so by the reduced mass the stretch of a bond to one of its atoms is too low, by up to about half where that atom is much the lighter. The layer is held still too, so the stretch of a heavy atom's bond to one of its light atoms can be several times too low. The layer serves as the surface. Its atoms stay near their places in the lowest arrangement found in which all touch the slab, and none of the slab's moves by over about 1.8 Å. Each energy is taken against that layer alone. Whatever the equation names is added to the whole layer. Whether such a layer would form, or last at a process's temperature, isn't tested here.", "the_layer_alone_in_rev-vdW-DF2": {"copies_by_their_bonds": {"B to 5 Rh": 11, "B to 6 Rh": 6, "B to 7 Rh": 2, "B to 3 Rh": 1}, "contacts_of_bonding_length_between_copies": {"B–B": 2}, "copies_under_a_slab_atom": 9, "it_rebuilds_the_face": "It moves atoms of the slab by up to about 1.6 Å."}, "known_errors": ["Against 9 binding energies of H, O and small molecules on Ru, Rh and Ir, derived from measurements, the mean absolute error was 0.33 eV (29% of the mean size) in rev-vdW-DF2, 0.49 (43%) in r²SCAN+rVV10, 0.33 (29%) in optB88-vdW and 0.29 (25%) in RPBE. In rev-vdW-DF2, all of them were too strong. RPBE's error is mostly that of NH₃ and two alkanes, which it binds too weakly or not at all. In rev-vdW-DF2, 7 differences between them of over 0.2 eV (0.61 on average) were 25% off, and 100% had the right sign. So rev-vdW-DF2 missed our pass mark (0.2 eV and 25%, with differences under 50% off and 85% right in sign). Trends between faces are barely tested. No measured case had a halogen, a precursor or a large ligand, or was on Mo or a compound.", "In all 26 whole reactions that were checked against tabulated enthalpies (of metal halides, carbonyls and RuO₄), all four methods put the way from the gaseous precursor to the film too far uphill, by a mean 1.6 to 1.9 eV a molecule (47% to 57% of the mean size). Their spread doesn't show this error, and how it's shared among the steps is unknown.", "That check is of clean faces. Among spectators only two values were checked, water's binding among O on Ru and CO's barrier to burning among O on Rh (with 0.44 of a layer, against the measured 0.5), and the mean absolute error was 0.18 eV (20% of the mean size) in rev-vdW-DF2, 0.33 (37%) in r²SCAN+rVV10, 0.18 (21%) in optB88-vdW and 0.27 (30%) in RPBE. These are too few for a pass.", "A lower arrangement may exist. A fragment that is no step's reactant has seldom had such a start.", "Of 161 random states and tops on covered faces, a search twice as long from another seed found one lower by over 0.1 eV for 29 (18%), by 1.12 eV at most, and only a higher one for 25. It found one for 1 of the 2 that had none.", "In 14 random cases with no spin in the narrower cells, VASP's r²SCAN+rVV10 gave the saddles' heights over their two ends within 0.008 eV of this program's on average (1.0% of their mean size), and 0.04 eV at worst."], "search": "The learned potential PET-MAD relaxed 112 starts, and then 96 changes to the lowest. The starts brought the free molecule down onto the layer, and as that could bond its centre to the surface, 72 more were docked. Another learned potential relaxed the lowest again, with more starts. DFT relaxed 4 of the proposed structures.", "reaction": "Rh(C2H4)2(acac)(g) → Rh(C2H4)2(acac)*", "its_energy_eV": {"covered": {"rev-vdW-DF2": -2.74, "r²SCAN+rVV10": -3.29, "optB88-vdW": -2.81, "RPBE": 0.1, "range": "3.39 eV, 152% of their mean size (0.55 eV without RPBE)", "signs": "differ, but only by RPBE's"}, "clean": {"rev-vdW-DF2": -2.76, "r²SCAN+rVV10": -3.37, "optB88-vdW": -2.76, "RPBE": -0.04}}, "rise_from_the_clean_face_eV": {"rev-vdW-DF2": 0.02, "r²SCAN+rVV10": 0.09, "optB88-vdW": -0.04, "RPBE": 0.14, "range": "0.18 eV, of values near zero (0.13 eV without RPBE)", "signs": "differ"}, "in_rev-vdW-DF2": {"bonded": "Rh to 1 Rh; C to 1 Rh (×3); O to 1 Rh (×2)", "bonded_on_the_clean_face": "Rh to 2 Rh; C to 1 Rh (×3); H to 1 Rh; O to 1 Rh (×2)", "bonds_to_the_slab_Å": {"Rh1–Rh(s)": [2.88], "C18–Rh(s)": [2.16], "O19–Rh(s)": [2.1], "C20–Rh(s)": [2.2], "C22–Rh(s)": [2.19], "O27–Rh(s)": [2.2]}, "own_bonds_Å": {"Rh1–C2": 2.14, "Rh1–C5": 2.12, "C2–C5": 1.4, "Rh1–C8": 2.12, "Rh1–C11": 2.14, "C8–C11": 1.4, "C14–C18": 1.52, "Rh1–O19": 2.1, "C18–O19": 1.38, "C18–C20": 1.48, "C20–C22": 1.44, "C22–C23": 1.51, "Rh1–O27": 2.07, "C22–O27": 1.36}, "bader_charge_e": -0.33, "bader_charges_e": {"Rh1": 0.66, "C2": -0.11, "C5": -0.07, "C8": -0.07, "C11": -0.09, "C14": 0.02, "C18": 0.48, "O19": -1.0, "C20": -0.11, "C22": 0.51, "C23": 0.04, "O27": -1.03}, "work_function_eV": {"the_layer_alone": 5.22, "with_it": 4.42}, "wavenumbers_cm-1": "45 62 78 91 92 110 128 145 169 174 184 207 231 235 246 257 274 299 345 381 397 405 425 430 462 485 498 533 569 647 688 716 797 802 805 832 865 900 918 938 941 961 966 985 990 996 1003 1059 1147 1181 1186 1194 1217 1223 1248 1338 1348 1387 1405 1412 1413 1414 1420 1424 1479 1489 2899 2917 2983 2983 2985 2996 3018 3022 3026 3031 3040 3070 3084 3106 3111", "structure_Å": "Rh1 0.00 0.00 1.65; C2 -2.08 0.47 1.69; H3 -2.54 0.23 0.72; H4 -2.27 1.49 2.03; C5 -1.82 -0.56 2.60; H6 -1.80 -0.38 3.67; H7 -2.01 -1.59 2.30; C8 0.40 1.15 3.39; H9 1.32 0.75 3.82; H10 -0.46 1.19 4.07; C11 0.45 2.00 2.28; H12 -0.36 2.71 2.07; H13 1.41 2.26 1.83; C14 -0.25 -3.99 1.57; H15 0.31 -4.94 1.57; H16 -1.24 -4.16 1.13; H17 -0.37 -3.67 2.62; C18 0.50 -2.91 0.81; O19 -0.28 -1.79 0.59; C20 1.90 -2.69 1.20; H21 2.38 -3.58 1.64; C22 2.61 -1.46 1.44; C23 3.87 -1.49 2.26; H24 4.41 -2.44 2.17; H25 3.61 -1.33 3.32; H26 4.55 -0.67 1.96; O27 2.05 -0.22 1.42; Rh(s) -0.47 1.45 -0.80; Rh(s) 0.80 -3.80 -1.14; Rh(s) 0.22 -1.15 -1.35; Rh(s) 2.97 -2.09 -0.63; Rh(s) 2.41 0.64 -0.57"}, "notes": ["Rh(C2H4)2(acac)* is bound differently on the clean face (Rh to 2 Rh; C to 1 Rh (×3); H to 1 Rh; O to 1 Rh (×2)), so the two faces' values are of unlike states."], "run_times": ["a search for a fragment's layers with the learned potential PET-MAD (162 atoms): 10,032 s on 16 vCPUs (AMD EPYC).", "anneals by molecular dynamics, and relaxations with a learned potential, and not DFT (140 atoms): 76 s on one shared H100.", "relaxations with a learned potential, and not DFT, 2 runs (140 to 167 atoms): 1 to 71 s each on one shared H100.", "rev-vdW-DF2 relaxation of a slab in our DFT code, 8 runs (140 to 167 atoms): 194 to 3,196 s each on 16 vCPUs (AMD EPYC, Intel Xeon).", "rev-vdW-DF2 single point on a slab in our DFT code, with a search for lower electronic states, 5 runs (140 to 167 atoms): 91 to 1,394 s each on 16 vCPUs (AMD EPYC, Intel Xeon).", "a search for a fragment's poses with the learned potential PET-MAD (167 atoms): 3,145 s on 16 vCPUs (AMD EPYC).", "r²SCAN+rVV10 single point on a slab in our DFT code, with a search for lower electronic states, 2 runs (140 to 167 atoms): 411 to 618 s each on 16 vCPUs (AMD EPYC, Intel Xeon).", "optB88-vdW single point on a slab in our DFT code, with a search for lower electronic states, 2 runs (140 to 167 atoms): 146 to 731 s each on 16 vCPUs (AMD EPYC, Intel Xeon).", "RPBE single point on a slab in our DFT code, with a search for lower electronic states, 2 runs (140 to 167 atoms): 81 to 91 s each on 16 vCPUs (AMD EPYC).", "rev-vdW-DF2 force constants of an adsorbate by finite differences in our DFT code, 5 runs (167 atoms): 1,751 to 4,219 s each on 16 vCPUs (AMD EPYC, Intel Xeon)."]}